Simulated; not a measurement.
{"series": "Interstitials in the middle of the oxide, in a stack of amorphous SiO₂ between Ru(0001) electrodes with 1.1 more O per nm², by the element", "what_changes": "the element", "about": "These values are gathered from the members' own records, and the series may have further members that aren't given here. A pair of members is compared in the methods that have both. The methods disagree on it if two put it in opposite orders, each by more than any stated margin, and it's otherwise too close to tell if one is within that margin. Signs are counted likewise. A percentage is null where the mean size is within the margin. Agreement between methods doesn't show that they're right.", "quantities": [{"quantity": "the formation energy at the electrode's Fermi level, with atoms from their elements, in eV", "methods_and_checks": ["Plane-wave PAW DFT, with waves that fade out about a cutoff of 510 eV and end at 561, a shifted 2×2×1 k-mesh and 0.2 eV of Gaussian smearing, extrapolated to none. The meta-GGA r²SCAN relaxed all the atoms, and so did the screened hybrid HSE06 for a defect that was put over 3.5 Å into the oxide. The other values, with the meta-GGA LAK's and the GGA PBEsol's, are single points on r²SCAN's structures. Each functional's last run had a search for lower electronic states, and a free spin unless a note says otherwise. A hybrid gives the oxide the widest gap of these, and is the least suited to the metal. Against 10 measured barriers for electrons, in stacks with stoichiometric interfaces, HSE06 was 1.34 eV off on average (42% of their size), mostly too low. That failed our check, as it did no better between like cases than predicting no change. Against 8 measured barriers for electrons, in stacks with oxidised interfaces, HSE06 was 0.80 eV off on average (25% of their size), mostly too low. That failed our check, as it did no better between like cases than predicting no change. A defect's shift of the barrier had the measured sign in 9 of 9 cases in HSE06, as a median over sites, though 7 of those medians were under 0.1 eV. No formation energy or size of a shift was checked. The cell is neutral, so any charge on the defect comes from the electrodes, whose Fermi level sets it. Every value is for this cell's 10.5 × 10¹³ defects per cm², with no correction to a lone defect. Inside the oxide that density favours smaller charges, lowers a positive defect's levels and raises a negative one's. No value has vibrations or temperature."], "members": [{"member": "F, 8.2 Å from the electrode's outer plane at interface 1, in the amorphous SiO₂", "note": "Its charge state is −1 in HSE06. In r²SCAN O169 and O178 have moved in a chain, so in effect one O has left its site, 7.8 Å from the electrode's outer plane at interface 1, in the amorphous SiO₂, for a place 4.1 Å away and 5.8 Å from the electrode's outer plane at interface 1, in the amorphous SiO₂. So the values are of the defect together with that rearrangement. By a continuum model that is good to about a factor of two, with a charge of −1 its periodic copies raise the formation energy by roughly 0.4 eV, against a lone defect's between the same electrodes. With a free spin HSE06 makes a false magnet of this electrode (0.32 μB on its average atom), so its values here have no spin.", "HSE06": -2.35, "LAK": -3.1, "r²SCAN": -2.85}, {"member": "H, 9.7 Å from the electrode's outer plane at interface 1, in the amorphous SiO₂", "note": "Its charge state is +1 in HSE06, LAK and r²SCAN. By a continuum model that is good to about a factor of two, with a charge of +1 its periodic copies raise the formation energy by roughly 0.5 eV, against a lone defect's between the same electrodes. With a free spin HSE06 makes a false magnet of this electrode (0.32 μB on its average atom), which its values here include. In HSE06 the spins of far atoms differ from the clean stack's, which adds noise to that energy.", "HSE06": 1.75, "LAK": 1.82, "r²SCAN": 1.81}, {"member": "O, 9.4 Å from the electrode's outer plane at interface 1, in the amorphous SiO₂", "note": "Its charge state is −1 in HSE06, LAK and r²SCAN. By a continuum model that is good to about a factor of two, with a charge of −1 its periodic copies raise the formation energy by roughly 0.4 eV, against a lone defect's between the same electrodes. With a free spin HSE06 makes a false magnet of this electrode (0.32 μB on its average atom), which its values here include. In HSE06 the spins of far atoms differ from the clean stack's, which adds noise to that energy.", "HSE06": 1.27, "LAK": 0.75, "r²SCAN": 0.98}], "agreement": {"margin": 0.05, "all methods": {"on_each_member's_sign": {"agree": 3, "disagree": 0}, "on_each_pair's_order": {"agree": 3, "disagree": 0}}, "LAK against HSE06": {"on_each_member's_sign": {"agree": 3, "disagree": 0}, "on_each_pair's_order": {"agree": 3, "disagree": 0}, "mean_difference": -0.4, "mean_absolute_difference_as_percent_of_the_mean_size": 25.0, "mean_absolute_difference_in_changes_between_members_as_percent_of_their_mean_size": 20.0}, "r²SCAN against HSE06": {"on_each_member's_sign": {"agree": 3, "disagree": 0}, "on_each_pair's_order": {"agree": 3, "disagree": 0}, "mean_difference": -0.243, "mean_absolute_difference_as_percent_of_the_mean_size": 15.8, "mean_absolute_difference_in_changes_between_members_as_percent_of_their_mean_size": 13.7}}}]}